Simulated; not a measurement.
{"formula": "Ti3SiC2", "space_group": "P6_3/mmc", "property": "the elastic constants, and the bulk, shear and Young's moduli", "method": {"name": "small strains, starting from the crystal as relaxed in LAK", "program": "VASP 6.6.1", "run_in": "LAK", "as_run": ["VASP strained the relaxed crystal, in LAK."], "in_general": "The cell is strained slightly along each independent direction, its atoms are relaxed, and the elastic constants are read from the stresses, in the ground state's own method and magnetic order. The moduli are Hill's means for a dense polycrystal at 0 K. They say how a perfect crystal gives at first, and nothing of when it yields or breaks. Our DFT code, VASP or ABINIT gives the forces and stresses, and our own scripts fit the constants to them. Outside our DFT code they also relax the atoms, and they correct VASP's stress for its cutoff."}, "notes": ["VASP strained the relaxed crystal, in LAK."], "structure": {"cell": {"a": 3.083, "c": 17.756}, "sites": [["Ti", "2a", 0, 0, 0], ["Ti", "4f", "1/3", "2/3", 0.1354], ["Si", "2b", 0, 0, 0.25], ["C", "4f", "1/3", "2/3", 0.5725]], "relaxed_in": "LAK", "starting_structure": "a measured one from the Crystallography Open Database"}, "values": {"bulk_modulus_in_GPa": 196, "shear_modulus_in_GPa": 151, "Young's_modulus_in_GPa": 360}, "notes_on_the_results": {"notes": ["Elastic constants in GPa (atoms relaxed under strains of about 2%, x along a and y in the plane of a and b): C₁₁ = 384, C₁₂ = 90.0, C₁₃ = 109, C₃₃ = 385, C₄₄ = 163.", "A polycrystal, by Hill's mean: bulk modulus 196 GPa, shear modulus 151 GPa, Young's modulus 360 GPa, Poisson's ratio 0.19."]}, "run_times": {"this_calculation": ["The learned potential PET-OMat, finite-difference Hessian to precondition DFT's relaxation, 4 runs (12 atoms): 6 s each on 4 vCPUs (AMD EPYC), summing to 24 s.", "VASP, LAK relaxation in a fixed cell for the elastic constants, 2 runs (12 atoms, 1,444 k-points): 8.7 min (4 steps) and 16 min (5 steps) on 16 vCPUs.", "VASP, LAK relaxation in a fixed cell for the elastic constants, 2 runs (12 atoms, 1,444 k-points): 23 min (5 steps) and 28 min (3 steps) on 32 vCPUs.", "Together these used 33 vCPU-hours."]}}